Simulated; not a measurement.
{"formula": "Sr8Rh5", "space_group": "Pm-3m", "property": "Bader charges", "method": {"name": "r²SCAN, with Bader's analysis of the density", "program": "our DFT code", "known_error": "In our tests on over 100 crystals, our DFT code's and VASP's mean charges of an element differed by 0.01 e in the median, and by about 0.3 e at most, in perchlorates, where our DFT code's match a calculation with all the electrons."}, "notes": ["Sites are numbered by element in the order of the structure's list, and are given only where an element's atoms differ by 0.05 e or more.", "A Bader charge is not an oxidation state: in a salt it's usually smaller, and in an alloy it also counts how the atoms share the space.", "Our own script averages the atoms' charges, and gives any maximum of the density on a bond between two like atoms of a non-metal or metalloid to those atoms.", "Electrons between the atoms, as in an electride, count as an atom's unless the density has a maximum there."], "values": {"mean_charges_e": {"Sr": 1.17, "Rh": -1.88}, "charges_of_unlike_sites_e": {"Rh1": -2.21, "Rh2": -1.37, "Rh3": -1.94}, "mean_basin_volumes_Å3": {"Sr": 22.1, "Rh": 40.9}}, "structure": {"cell": {"a": 7.251}, "sites": [["Sr", "8g", 0.2517, 0.2517, 0.2517], ["Rh", "1a", 0, 0, 0], ["Rh", "1b", 0.5, 0.5, 0.5], ["Rh", "3c", 0, 0.5, 0.5]], "relaxed_in": "r²SCAN", "starting_structure": "a calculated one from the Materials Project"}, "ground_state": {"method": "r²SCAN", "program": "our DFT code", "energy_above_hull_meV_per_atom": 113, "magnetic_order": "none"}, "run_times": {"this_property": ["Our DFT code, r²SCAN single point with Bader charges (13 atoms, 256 k-points): 20 s on 4 vCPUs (AMD EPYC)."]}}